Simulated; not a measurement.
{"formula": "Ca2Rh5InGe2", "space_group": "P4/mbm", "property": "electric field gradients and quadrupole couplings", "method": {"name": "r²SCAN", "program": "dft", "known_error": "In our tests on 74 crystals, 83 quadrupole couplings of various elements lay typically 10% from the measured ones, and within 25% four times in five, though small ones can be far off."}, "notes": ["The gradients are for atoms at rest. Vzz is the tensor's principal value of largest size. A coupling is the size of eQVzz/h, for the isotope's tabulated quadrupole moment Q (Stone, IAEA, INDC(NDS)-0833, 2021). A site's number counts its element's sites in the structure's order.", "Spin–orbit coupling is left out, which can move the gradients at and beside In. In our tests it moved some heavy elements' by next to nothing, and Bi's in Bi₂Se₃ by over half."], "caution": "Some of these results are doubtful; see the notes after them.", "structure": {"cell": {"a": 9.942, "c": 3.46}, "sites": [["Ca", "4g", 0.1734, 0.6734, 0], ["Rh", "2c", 0, 0.5, 0.5], ["Rh", "8j", 0.0685, 0.2115, 0.5], ["In", "2a", 0, 0, 0], ["Ge", "4g", 0.3748, 0.8748, 0]], "relaxed_in": "r²SCAN", "starting_structure": "a calculated one from the Alexandria database"}, "values": {"sites": {"Ca": {"Vzz_1e21_V_per_m2": -1.91, "asymmetry": 0.8, "isotope": "43Ca", "quadrupole_coupling_size_MHz": 1.88, "highest_NQR_line_MHz": 0.376}, "Rh1": {"Vzz_1e21_V_per_m2": -4.39, "asymmetry": 0.61}, "Rh2": {"Vzz_1e21_V_per_m2": 3.47, "asymmetry": 0.61}, "In": {"Vzz_1e21_V_per_m2": 4.87, "asymmetry": 0.0, "Vzz_axis": "along c", "isotope": "115In", "quadrupole_coupling_size_MHz": 90.9, "highest_NQR_line_MHz": 15.2}, "Ge": {"Vzz_1e21_V_per_m2": -3.62, "asymmetry": 0.42, "isotope": "73Ge", "quadrupole_coupling_size_MHz": 17.2, "highest_NQR_line_MHz": 2.82}}}, "ground_state": {"method": "r²SCAN", "program": "dft", "energy_above_hull_meV_per_atom": 0, "magnetic_order": "none"}, "notes_on_the_results": {"notes": ["By Löwdin's projections, In's p orbital along the axis of Vzz holds 0.68 electrons, and the two across it 0.79 each on average. These counts move charge from anions to cations, so they compare only between sites with like neighbours, and to about 0.03 electron. In our tests an imbalance of under 0.2 electron followed the gradient poorly.", "At Ca, Rh1, Rh2 and Ge, a coarser mesh of k-points may change the gradient by up to a quarter, or by 0.04 × 10²¹ V/m² where it is small.", "Where the asymmetry is near 1, Vzz's sign and axis say little."]}, "run_times": {"this_property": ["r²SCAN single point with electric field gradients, 2 runs (20 atoms): 11 s (252 k-points) and 32 s (550 k-points) on 16 vCPUs (AMD EPYC).", "r²SCAN single point (20 atoms, 252 k-points): 16 s on 16 vCPUs (AMD EPYC).", "Together these used 16 vCPU-minutes."]}}